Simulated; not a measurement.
{"formula": "MgMnV(PO4)2F2", "space_group": "P1", "property": "electric field gradients and quadrupole couplings", "method": {"name": "r²SCAN+U (U = 1.7 eV on Mn and 1 eV on V)", "program": "dft", "known_error": "In our tests on 74 crystals, none a known magnet or with a U, 83 quadrupole couplings lay typically 10% from the measured ones, but small ones can be far off, and in four salts with nearly degenerate d orbitals Fe's Mössbauer splittings were mostly 1.6 to 3 times too large."}, "notes": ["The gradients are for atoms at rest. Vzz is the tensor's principal value of largest size. A coupling is the size of eQVzz/h, for the isotope's tabulated quadrupole moment Q (Stone, IAEA, INDC(NDS)-0833, 2021). A site's number counts its element's sites in the structure's order.", "The gradients are those of the magnetic state, whose order, uneven filling of the orbitals or slight distortion can give a site a gradient or an asymmetry that the structure's symmetry forbids. Where it makes a site's atoms differ, the largest is given. An NQR line leaves out the hyperfine field of that order, which would split it.", "The remaining notes are on the crystal's structure and ground state.", "In our tests on oxides, the gap in r²SCAN with a U missed measured ones by 0.5 eV on average, and was about as often too wide as too narrow.", "r²SCAN+U can choose the wrong magnetic order, or give one to a crystal that really has none."], "caution": "Some of these results are doubtful; see the notes after them.", "structure": {"cell": {"a": 5.201, "b": 5.268, "c": 7.288, "alpha": 110, "beta": 104.38, "gamma": 97.52}, "sites": [["Mg", "1a", 0, 0, 0], ["Mn", "1a", 0.6005, 0.9441, 0.346], ["V", "1a", 0.0887, 0.433, 0.8224], ["P", "1a", 0.5346, 0.571, 0.5993], ["P", "1a", 0.6379, 0.3192, 0.0753], ["O", "1a", 0.3257, 0.2278, 0.9755], ["O", "1a", 0.3813, 0.5906, 0.7557], ["O", "1a", 0.455, 0.7752, 0.5], ["O", "1a", 0.4623, 0.2745, 0.4367], ["O", "1a", 0.7291, 0.6212, 0.2226], ["O", "1a", 0.7399, 0.1127, 0.1725], ["O", "1a", 0.7948, 0.2718, 0.9156], ["O", "1a", 0.8433, 0.6671, 0.7273], ["F", "1a", 0.2008, 0.7604, 0.088], ["F", "1a", 0.9712, 0.1202, 0.5791]], "relaxed_in": "r²SCAN+U (U = 1.7 eV on Mn and 1 eV on V)", "starting_structure": "a calculated one from the Materials Project"}, "values": {"sites": {"Mg": {"Vzz_1e21_V_per_m2": -1.54, "asymmetry": 0.53, "isotope": "25Mg", "quadrupole_coupling_size_MHz": 7.4, "highest_NQR_line_MHz": 2.11}, "Mn": {"Vzz_1e21_V_per_m2": 2.78, "asymmetry": 0.96, "isotope": "55Mn", "quadrupole_coupling_size_MHz": 22.1, "highest_NQR_line_MHz": 5.89}, "V": {"Vzz_1e21_V_per_m2": -8.05, "asymmetry": 0.26, "Vzz_axis": "towards a neighbouring O", "isotope": "51V", "quadrupole_coupling_size_MHz": 10.1, "highest_NQR_line_MHz": 2.15}, "P1": {"Vzz_1e21_V_per_m2": 1.16, "asymmetry": 0.7}, "P2": {"Vzz_1e21_V_per_m2": 2.11, "asymmetry": 0.58}, "O1": {"Vzz_1e21_V_per_m2": 9.68, "asymmetry": 0.51, "isotope": "17O", "quadrupole_coupling_size_MHz": 5.99, "highest_NQR_line_MHz": 1.72}, "O2": {"Vzz_1e21_V_per_m2": 9.75, "asymmetry": 0.29, "isotope": "17O", "quadrupole_coupling_size_MHz": 6.04, "highest_NQR_line_MHz": 1.78}, "O3": {"Vzz_1e21_V_per_m2": 10.6, "asymmetry": 0.4, "isotope": "17O", "quadrupole_coupling_size_MHz": 6.56, "highest_NQR_line_MHz": 1.91}, "O4": {"Vzz_1e21_V_per_m2": 10.7, "asymmetry": 0.4, "isotope": "17O", "quadrupole_coupling_size_MHz": 6.63, "highest_NQR_line_MHz": 1.93}, "O5": {"Vzz_1e21_V_per_m2": 10.6, "asymmetry": 0.15, "isotope": "17O", "quadrupole_coupling_size_MHz": 6.57, "highest_NQR_line_MHz": 1.96}, "O6": {"Vzz_1e21_V_per_m2": 9.37, "asymmetry": 0.64, "isotope": "17O", "quadrupole_coupling_size_MHz": 5.8, "highest_NQR_line_MHz": 1.63}, "O7": {"Vzz_1e21_V_per_m2": 9.77, "asymmetry": 0.05, "isotope": "17O", "quadrupole_coupling_size_MHz": 6.05, "highest_NQR_line_MHz": 1.81}, "O8": {"Vzz_1e21_V_per_m2": 9.35, "asymmetry": 0.54, "isotope": "17O", "quadrupole_coupling_size_MHz": 5.79, "highest_NQR_line_MHz": 1.65}, "F1": {"Vzz_1e21_V_per_m2": -5.19, "asymmetry": 0.96}, "F2": {"Vzz_1e21_V_per_m2": 7.66, "asymmetry": 0.36}}}, "ground_state": {"method": "r²SCAN+U", "program": "dft", "energy_above_hull_meV_per_atom": 66, "magnetic_order": "antiferromagnetic"}, "notes_on_the_results": {"notes": ["By Löwdin's projections, V's d orbitals hold 3.16 electrons, and dxy + dx²−y² − (dxz + dyz)/2 − dz² is −0.72, with z along the axis of Vzz. These counts move charge from anions to cations, so they compare only between sites with like neighbours, and to about 0.03 electron. A positive imbalance makes Vzz more positive, but uneven p orbitals, which aren't counted, often outweigh it.", "Where the asymmetry is near 1, Vzz's sign and axis say little.", "The remaining notes are on the crystal's structure and ground state.", "Another structure of this formula, one from the Materials Project in space group P-1, lies 11 meV per atom below the crystal.", "The electrons with a U may settle in several states, and this is the lowest that a search found in this cell."]}, "run_times": {"this_property": ["r²SCAN+U single point with electric field gradients (30 atoms, 144 k-points, spin-polarised): 2.9 min on 16 vCPUs (AMD EPYC).", "r²SCAN+U single point (30 atoms, 144 k-points, spin-polarised): 3.4 min on 16 vCPUs (AMD EPYC).", "Together these used 99 vCPU-minutes."]}}